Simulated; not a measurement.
{"formula": "CsRb2NpCl6", "space_group": "P2_1/c", "property": "Bader charges", "method": {"name": "r²SCAN+U (U = 1 eV on Np), with Bader's analysis of the density", "program": "our DFT code", "known_error": "In our tests on over 100 crystals, our DFT code's and VASP's mean charges of an element differed by 0.01 e in the median, and by about 0.3 e at most, in perchlorates, where our DFT code's match a calculation with all the electrons."}, "notes": ["A Bader charge is not an oxidation state: in a salt it's usually smaller, and in an alloy it also counts how the atoms share the space.", "Our own script averages the atoms' charges, and gives any maximum of the density on a bond between two like atoms of a non-metal or metalloid to those atoms.", "The values leave out spin–orbit coupling.", "The remaining notes are on the crystal's structure and ground state.", "The ground state's moments on neptunium are the spins alone, without the orbital moments that spin–orbit coupling brings. The real moments on neptunium, and their order, may be quite different, or they may vanish.", "r²SCAN+U can choose the wrong magnetic order, or give one to a crystal that really has none."], "caution": "The crystal's structure or ground state is in some doubt; see the notes after the results.", "structure": {"cell": {"a": 7.85, "b": 8.565, "c": 13.992, "beta": 127.72}, "sites": [["Cs", "2a", 0, 0, 0], ["Rb", "4e", 0.2658, 0.0722, 0.7364], ["Np", "2d", 0.5, 0, 0.5], ["Cl", "4e", 0.1302, 0.0858, 0.2776], ["Cl", "4e", 0.2697, 0.6687, 0.053], ["Cl", "4e", 0.4416, 0.2374, 0.0938]], "relaxed_in": "r²SCAN+U (U = 1 eV on Np)", "starting_structure": "a calculated one from the Alexandria database"}, "values": {"mean_charges_e": {"Cs": 0.88, "Rb": 0.88, "Np": 2.11, "Cl": -0.79}, "mean_basin_volumes_Å3": {"Cs": 39.1, "Rb": 29.9, "Np": 21.1, "Cl": 38.2}}, "ground_state": {"method": "r²SCAN+U", "program": "our DFT code", "energy_above_hull_meV_per_atom": 31, "magnetic_order": "ferromagnetic", "kind_of_order_is_decided_in_this_method": false}, "notes_on_the_results": {"notes": ["The basins leave out 6% of the cell, where the density is under 0.001 electrons per bohr³.", "The remaining notes are on the crystal's structure and ground state.", "The magnetic order is undecided, since the lowest states are too close to rank with confidence. The spins lie 7.8 Å or more apart and hardly couple, so they would be paramagnetic at all but the lowest temperatures."]}, "run_times": {"this_property": ["Our DFT code, r²SCAN+U single point with Bader charges (20 atoms, 64 k-points, spin-polarised): 1.9 min on 16 vCPUs (Intel Xeon)."]}}